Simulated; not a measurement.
{"guest": "O", "face": "ZrSi₂(021)", "about": "O on the face and between the atoms under it. That bears on whether it gathers at the face of a growing film of ZrSi2, or is buried in it. The face was cut from the crystal with a = 3.70, b = 14.79, c = 3.67 Å, with Si outermost.", "coverage": "1 O atom in the cell, or 1.6 on each nm²", "method": "Plane-wave PAW DFT in VASP 6.6.1, with its usual datasets at 450 eV. rev-vdW-DF2 made the structures, from the proposals of the learned potential PET-MAD. RPBE, BEEF-vdW and r²SCAN+rVV10 are single points on those, with all lengths scaled to each one's own lattice. The face is an ideal one, in a small cell with no other defect, and energies are electronic unless they say otherwise. The slab is Zr16Si32, 12.2 Å thick with its lowest 16 atoms held, in a cell of 0.61 nm² by 25.7 Å. Its k-mesh is 3×3 for structures and 4×5 shifted for energies, which are extrapolated from a Gaussian smearing of 0.2 eV, and have a dipole correction. The slab's runs have no spin, and each state was tested for a magnet from one start in rev-vdW-DF2. Against rev-vdW-DF2's, lengths are +0.7% in RPBE, +0.0% in BEEF-vdW, -0.2% in r²SCAN+rVV10. A depth is measured from the surface that a ball of radius 4 Å traces as it rolls over the film's nuclei. An atom is on the face where that is negative, shallow down to 2.58 Å, and deep from there to 5.16 Å.", "search": "PET-MAD relaxed 224 starts of the atom, on the face and under it, and found 61 minima that leave the other atoms on their sites. DFT relaxed the lowest few of each zone, and also started in up to three shallow holes where PET-MAD has no minimum. A zone's state is the lowest that ended there. Any structure in which whole planes of the film had slid was set aside, even if lower, since these values are for the unfaulted film. PET-MAD then tried 96 bands between near minima, and 48 pushes of the atom. A top is the highest saddle that DFT converged on the lowest route that was found between two states, and was followed down on both sides. A route may begin at any site on the face whose depth is less than −0.8 Å, since moves along the face are taken to be easier. A lower state or route may exist, and a hop this near the face needn't have the bulk's barrier. Last, as a test, each buried state with a film atom over 0.6 Å off its clean site was shaken at random, by about 0.08 Å an atom, and relaxed again. One such shake can miss an unstable state.", "known_errors": ["Our check against measurements, mostly quoted ones, had only lone atoms in pure metals, with no halogen and only two on a lattice site. It added the interstitials' zero-point energies. For the deepest H's energy against the enthalpy of solution in the bulk, in 14 cases (H), rev-vdW-DF2 was off by a mean 0.11 eV (24% of their mean size), and by 21% in the changes between them, which met our mark. The first figure is 42% in RPBE, 52% in BEEF-vdW and 23% in r²SCAN+rVV10. For the face's state against the deepest, beside the enthalpy of segregation, in 15 cases (C, S, Si and H), rev-vdW-DF2 was off by a mean 0.29 eV (23% of their mean size), and by 56% in the changes between them, which missed our mark. The first figure is 25% in RPBE, 25% in BEEF-vdW and 30% in r²SCAN+rVV10. Those on a lattice site were off by 0.70 eV (50%) and 0.75 eV (79%), against measurements that we had marked beforehand as weak.", "For the barriers against measured ones, most of which are of diffusion in the bulk and were set beside the inner hop's, in 15 cases (C, H, N and O), rev-vdW-DF2 was off by a mean 0.24 eV (18% of their mean size), and by 34% in the changes between them, which missed our mark. The first figure is 17% in RPBE, 19% in BEEF-vdW and 19% in r²SCAN+rVV10.", "In random samples, the differences between a case's states and tops moved by a mean 0.01 eV (1% of their mean size) and at most 0.10 eV, in 174 cases, with two more k-points each way in rev-vdW-DF2. Lone atoms' formation energies then moved by a mean 0.01 eV (1% of their mean size) and at most 0.14 eV, in 171 cases. The Bader charges' grid wasn't tested.", "Our DFT code, a second code with its own datasets, differed on the energies between states and tops by a mean 0.02 eV (1% of their mean size) and at most 0.14 eV, in 122 cases, and in r²SCAN+rVV10 by a mean 0.02 eV (1% of their mean size) and at most 0.15 eV, in 122 cases. It didn't repeat the formation energies.", "On lattice sites, a larger slab moved those differences in rev-vdW-DF2 by a mean 0.11 eV (13% of their mean size) and at most 0.53 eV, in 18 cases, and the formation energies by a mean 0.09 eV (5% of their mean size) and at most 0.59 eV, in 20 cases.", "Between the atoms, a larger slab moved those differences in rev-vdW-DF2 by a mean 0.08 eV (4% of their mean size) and at most 0.37 eV, in 9 cases, and the formation energies by a mean 0.05 eV (4% of their mean size) and at most 0.20 eV, in 9 cases.", "With three times the starts, on the same potential, 1 of 119 states and 1 of 15 tops were new or over 0.05 eV lower."], "states": {"on the face": {"formation_energy_eV": {"from": "H2O less H2, in the gas", "rev-vdW-DF2": -1.54, "RPBE": -1.08, "BEEF-vdW": -1.39, "r²SCAN+rVV10": -1.51, "range": "0.46 eV, 33% of their mean size", "signs": "agree"}, "in_rev-vdW-DF2": {"depth_Å": -1.27, "height_over_the_clean_face's_outermost_atoms_Å": 0.36, "nearest_neighbours_Å": {"Si": [1.72], "Zr": [2.24, 2.24]}, "bader_charge_e": -1.43, "largest_move_of_a_film_atom_Å": 0.27, "strain_energy_of_the_film_without_its_guests_on_the_structures_mesh_eV": 0.29, "wavenumbers_cm-1": "304 337 574", "it_and_its_neighbours_Å": "O 0.00 0.00 0.36; Si 1.66 0.37 0.10; Zr -0.72 1.62 -1.01; Zr 0.04 -1.78 -1.00"}}, "shallow": {"formation_energy_eV": {"from": "H2O less H2, in the gas", "rev-vdW-DF2": 0.3, "RPBE": 0.82, "BEEF-vdW": 0.54, "r²SCAN+rVV10": 0.27, "range": "0.55 eV, 114% of their mean size", "signs": "agree"}, "energy_over_that_on_the_face_eV": {"rev-vdW-DF2": 1.84, "RPBE": 1.9, "BEEF-vdW": 1.92, "r²SCAN+rVV10": 1.78, "range": "0.14 eV, 8% of their mean size", "signs": "agree"}, "in_rev-vdW-DF2": {"depth_Å": 1.96, "height_over_the_clean_face's_outermost_atoms_Å": -2.85, "nearest_neighbours_Å": {"Si": [1.66], "Zr": [2.03, 2.24]}, "bader_charge_e": -1.48, "largest_move_of_a_film_atom_Å": 0.39, "strain_energy_of_the_film_without_its_guests_on_the_structures_mesh_eV": 1.02, "wavenumbers_cm-1": "226 433 710", "it_and_its_neighbours_Å": "O 0.00 0.00 -2.85; Si -1.14 -0.28 -4.03; Zr 0.08 -0.02 -0.83; Zr 1.68 0.35 -4.29"}}, "deep": {"formation_energy_eV": {"from": "H2O less H2, in the gas", "rev-vdW-DF2": 0.71, "RPBE": 1.25, "BEEF-vdW": 0.96, "r²SCAN+rVV10": 0.73, "range": "0.54 eV, 59% of their mean size", "signs": "agree"}, "energy_over_that_on_the_face_eV": {"rev-vdW-DF2": 2.25, "RPBE": 2.33, "BEEF-vdW": 2.35, "r²SCAN+rVV10": 2.24, "range": "0.11 eV, 5% of their mean size", "signs": "agree"}, "in_rev-vdW-DF2": {"depth_Å": 3.16, "height_over_the_clean_face's_outermost_atoms_Å": -4.06, "nearest_neighbours_Å": {"Si": [1.65], "Zr": [2.1, 2.19]}, "bader_charge_e": -1.51, "largest_move_of_a_film_atom_Å": 0.62, "strain_energy_of_the_film_without_its_guests_on_the_structures_mesh_eV": 1.11, "wavenumbers_cm-1": "216 433 725", "it_and_its_neighbours_Å": "O 0.00 0.00 -4.06; Si 1.50 -0.20 -3.40; Zr -1.22 1.63 -4.61; Zr -0.34 -2.10 -4.57"}}}, "barriers": {"rates": "By transition-state theory for one atom, at kT/h over the highest in free energy of the top and the two states, with no tunnelling or count of equivalent paths. Only that atom vibrates, harmonically and as in rev-vdW-DF2, with modes under 50 cm⁻¹ raised to that. At a top it has the two modes across its own motion.", "°C": [200, 300, 400], "from the face to the shallow state": {"route": "PET-MAD's route has 6 saddles, of which DFT tried the highest 3. DFT tried the tops of 3 routes.", "inward": {"barrier_eV": {"rev-vdW-DF2": 2.73, "RPBE": 2.78, "BEEF-vdW": 2.81, "r²SCAN+rVV10": 2.75, "range": "0.08 eV, 3% of their mean size"}, "rev-vdW-DF2_zero_point_change_to_the_top_eV": -0.02, "rev-vdW-DF2_prefactor_at_300_°C_per_s": "7.0e+12", "log10_rate_constant_per_s": {"rev-vdW-DF2": [-16.1, -11.0, -7.4], "RPBE": [-16.7, -11.5, -7.8], "BEEF-vdW": [-17.0, -11.7, -8.1], "r²SCAN+rVV10": [-16.3, -11.2, -7.6], "range": [0.9, 0.7, 0.7]}}, "outward": {"barrier_eV": {"rev-vdW-DF2": 0.89, "RPBE": 0.88, "BEEF-vdW": 0.89, "r²SCAN+rVV10": 0.97, "range": "0.09 eV, 10% of their mean size"}, "rev-vdW-DF2_zero_point_change_to_the_top_eV": -0.03, "rev-vdW-DF2_prefactor_at_300_°C_per_s": "7.2e+12", "log10_rate_constant_per_s": {"rev-vdW-DF2": [3.6, 5.2, 6.4], "RPBE": [3.7, 5.4, 6.5], "BEEF-vdW": [3.6, 5.3, 6.4], "r²SCAN+rVV10": [2.8, 4.5, 5.8], "range": [0.9, 0.9, 0.7]}}, "top_in_rev-vdW-DF2": {"depth_Å": 1.59, "height_over_the_clean_face's_outermost_atoms_Å": -2.56, "nearest_neighbours_Å": {"Si": [1.68, 1.94], "Zr": [2.07]}, "bader_charge_e": -1.58, "largest_move_of_a_film_atom_Å": 0.43, "strain_energy_of_the_film_without_its_guests_on_the_structures_mesh_eV": 1.07, "wavenumbers_cm-1": "267 665", "it_and_its_neighbours_Å": "O 0.00 0.00 -2.56; Si -0.30 -0.66 -4.08; Si -1.48 0.99 -1.78; Zr 0.88 -0.44 -0.73"}, "minima_on_its_two_sides_in_rev-vdW-DF2": {"outer": {"is": "shallow", "depth_Å": 1.14, "eV_against_the_top_on_the_structures_mesh": -0.15}, "inner": {"is": "shallow", "depth_Å": 1.96, "eV_against_the_top_on_the_structures_mesh": -0.89}}}, "from the shallow state to the deep state": {"route": "PET-MAD's route has 9 saddles, of which DFT tried the highest 4. DFT tried the tops of 2 routes.", "inward": {"no_single_barrier_or_rate": "In rev-vdW-DF2 on the structures' mesh, the route passes a minimum 0.42 eV under this state, at a depth of -0.6 Å, from which it has to climb 1.49 eV. That minimum would hold the atom, and the top's height wouldn't give the time that this way takes.", "top_over_this_state_eV": {"rev-vdW-DF2": 1.1, "RPBE": 1.08, "BEEF-vdW": 1.09, "r²SCAN+rVV10": 1.21, "range": "0.13 eV, 12% of their mean size"}}, "outward": {"no_single_barrier_or_rate": "In rev-vdW-DF2 on the structures' mesh, the route passes a minimum 0.82 eV under this state, at a depth of -0.6 Å, from which it has to climb 1.31 eV. That minimum would hold the atom, and the top's height wouldn't give the time that this way takes.", "top_over_this_state_eV": {"rev-vdW-DF2": 0.68, "RPBE": 0.66, "BEEF-vdW": 0.66, "r²SCAN+rVV10": 0.75, "range": "0.09 eV, 13% of their mean size"}}, "top_in_rev-vdW-DF2": {"depth_Å": 2.53, "height_over_the_clean_face's_outermost_atoms_Å": -3.48, "nearest_neighbours_Å": {"Si": [1.67, 2.06], "Zr": [2.08]}, "bader_charge_e": -1.56, "largest_move_of_a_film_atom_Å": 0.72, "strain_energy_of_the_film_without_its_guests_on_the_structures_mesh_eV": 1.25, "wavenumbers_cm-1": "246 711", "it_and_its_neighbours_Å": "O 0.00 0.00 -3.48; Si 1.44 -0.84 -3.37; Si -0.28 1.16 -1.79; Zr -1.35 1.06 -4.66"}, "minima_on_its_two_sides_in_rev-vdW-DF2": {"outer": {"is": "shallow", "depth_Å": 1.77, "eV_against_the_top_on_the_structures_mesh": -0.71}, "inner": {"is": "deep", "depth_Å": 3.16, "eV_against_the_top_on_the_structures_mesh": -0.67}}}}, "doubts": ["Some of these results are doubtful; see the notes after them."], "notes_on_the_results": {"doubts": ["The top before the shallow state may be too high, as another route couldn't be settled in DFT. Its proposed saddle didn't converge."]}, "run_times": ["rev-vdW-DF2 single points on a crystal at several volumes in VASP (6 atoms): 877 s on 16 vCPUs (AMD EPYC).", "RPBE single points on a crystal at several volumes in VASP (6 atoms): 248 s on 16 vCPUs (Intel Xeon).", "BEEF-vdW single points on a crystal at several volumes in VASP (6 atoms): 932 s on 16 vCPUs (Intel Xeon).", "r²SCAN+rVV10 single points on a crystal at several volumes in VASP (6 atoms): 2,069 s on 16 vCPUs (AMD EPYC).", "a search with the learned potential PET-MAD, 6 runs (48 to 49 atoms): 19 to 2,381 s each on 16 vCPUs (AMD EPYC, Intel Xeon).", "rev-vdW-DF2 relaxation of a slab in VASP, with the learned potential PET-MAD choosing the steps, 17 runs (48 to 49 atoms): 281 to 1,209 s each on 16 vCPUs (AMD EPYC, Intel Xeon).", "rev-vdW-DF2 single point on a slab in VASP, with Bader's charges by critic2, 6 runs (48 to 49 atoms): 431 to 806 s each on 16 vCPUs (AMD EPYC, Intel Xeon).", "RPBE, BEEF-vdW and r²SCAN+rVV10 single points on a slab in VASP, 6 runs (48 to 49 atoms): 1,235 to 2,951 s each on 16 vCPUs (AMD EPYC).", "rev-vdW-DF2 test for spin in VASP (48 atoms): 939 s on 16 vCPUs (AMD EPYC).", "rev-vdW-DF2 test for spin, force constants of a guest, and single point without it in VASP, 5 runs (49 atoms): 1,681 to 4,688 s each on 16 vCPUs (AMD EPYC, Intel Xeon).", "rev-vdW-DF2 search for a saddle in VASP, with the learned potential PET-MAD choosing the steps, 13 runs (49 atoms): 654 to 1,701 s each on 16 vCPUs (AMD EPYC, Intel Xeon).", "rev-vdW-DF2 band between two minima in VASP, with the learned potential PET-MAD choosing the steps (49 atoms): 2,704 s on 32 vCPUs (AMD EPYC).", "rev-vdW-DF2 relaxations from a saddle's two sides in VASP, with the learned potential PET-MAD choosing the steps (49 atoms): 1,796 s on 16 vCPUs (AMD EPYC).", "rev-vdW-DF2 relaxation of a molecule, and its single points in four functionals, in VASP, 2 runs (2 to 3 atoms): 132 to 209 s each on 16 vCPUs (AMD EPYC)."]}